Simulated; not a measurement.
{"material": "monolayer GaSe on Ta(100)", "family": "contacts to monolayer semiconductors", "design": {"channel": "GaSe", "contact": "Ta", "face": "(100)"}, "system": "monolayer GaSe on Ta(100)", "channel": "GaSe", "contact": "Ta", "contact_structure": "bcc", "contact_face": "(100)", "method": "One unstrained sheet on a slab of the contact, relaxed in r²SCAN+rVV10 by our DFT code, with 0.1 eV of Gaussian smearing, from a structure that the learned potential PET-MAD had chosen and relaxed. The free sheet's HSE06 band edges, with spin–orbit shifts from r²SCAN in VASP, are placed by the electrostatic potential at the sheet's innermost atoms. The values are the cells' weighted mean.", "check_against_measurements": {"summary": "Against published spectra of 18 monolayers on clean conductors (such as those of Bruix et al.), hole barriers were 0.20 eV off (root mean square, and 0.64 at worst), and the change from one channel to another 0.13 eV off, while three monolayer transistors' electron barriers (Xing et al. and Liu et al.) were 0.16 to 0.63 eV under the calculated ones. The change from one contact to another is much less sure: in those spectra it was 0.23 eV off, no better than predicting no change (0.20), and in devices, mostly of thicker flakes that were calculated as one sheet, it was 0.34 eV off against 0.42, a gain that rests on one laboratory's series, with only 5 of 14 large calculated changes measured at half their size or more. One more measured contact gave no result, as its relaxation didn't settle. A later comparison, with one spectrum each of MoSSe, WSSe, PtTe₂, phosphorene, arsenene and PbI₂ (such as that of Sakano et al.), was worse: their hole barriers were 0.38 eV off (0.73 for phosphorene), and a change of channel 0.41 eV, against 0.73 for predicting none. Beyond those, only the dichalcogenides of Mo and W, PtSe₂, InSe and GaSe were compared. The other properties, the metallic compounds and most of the other contacts weren't.", "properties": {"electron barrier": {"bar": "missed, with an error of 0.23 eV in a change of contact in spectra, against 0.20 for predicting no change, though it met the bar in devices and, over all the spectra, for a change of channel", "least_change_taken_as_resolved": "0.45 eV"}, "hole barrier": {"bar": "missed, with an error of 0.23 eV in a change of contact in spectra, against 0.20 for predicting no change, though it met the bar in devices and, over all the spectra, for a change of channel", "least_change_taken_as_resolved": "0.45 eV"}}, "failed": {"a barrier's change between two contacts, against spectra": "an error in a change of 0.23 eV, against a bar of 0.40 and 0.20 for predicting no change, though it beat that against devices"}}, "limits": "This is an ideal, clean and static contact to an undoped sheet, unlike a metal that is evaporated straight onto one. The free sheet's edges are moved rigidly, which leaves out the contact's screening of the gap and the mixing of their states. Barriers read from transistors can be far lower. Only pure Fe, Co and Ni have spin, and no charge density wave is looked for, though a contact's free top layer can relax into one. The sheet can shift one thin slab's work function by up to about 0.3 eV.", "caution": "Some of these results are doubtful; see the notes after them.", "definitions": "The electron barrier is the sheet's conduction edge less the Fermi level, and the hole barrier the Fermi level less its valence edge. The spacing is between the two facing planes of atoms. The work of separation parts the two without letting either relax.", "free_sheet": {"structure": "GaSe type", "lattice_A": [3.75, 3.75], "ionisation_energy_eV": 6.312, "electron_affinity_eV": 3.324}, "values": {"electron_barrier_eV": 1.876, "hole_barrier_eV": 1.112, "work_function_of_slab_underside_eV": 3.987, "vacuum_level_change_on_adding_sheet_eV": 1.148, "rigid_work_of_separation_J_per_m2": 5.391, "spacing_between_outer_planes_A": 1.606}, "cells": [{"contact_thickness": "5 planes", "contact_strains": [-0.0044, -0.0146], "area_A2": 85.26, "weight": 0.5, "values": {"electron_barrier_eV": 1.897, "hole_barrier_eV": 1.091, "work_function_of_slab_underside_eV": 3.973, "vacuum_level_change_on_adding_sheet_eV": 1.191, "rigid_work_of_separation_J_per_m2": 5.426, "spacing_between_outer_planes_A": 1.601}, "largest_force_eV_per_A": 0.037, "structure_from_learned_potential": {"cell_A": [[-0.0, 6.496, 0.0], [-13.126, -3.248, 0.0], [0.0, 0.0, 28.066]], "symbols": ["Ga", "Ga", "Se", "Se", "Ga", "Ga", "Se", "Se", "Ga", "Ga", "Se", "Se", "Ga", "Ga", "Se", "Se", "Ga", "Ga", "Se", "Se", "Ga", "Ga", "Se", "Se", "Ga", "Ga", "Se", "Se", "Ta", "Ta", "Ta", "Ta", "Ta", "Ta", "Ta", "Ta", "Ta", "Ta", "Ta", "Ta", "Ta", "Ta", "Ta", "Ta", "Ta", "Ta", "Ta", "Ta", "Ta", "Ta", "Ta", "Ta", "Ta", "Ta", "Ta", "Ta", "Ta", "Ta", "Ta", "Ta", "Ta", "Ta", "Ta", "Ta", "Ta", "Ta", "Ta", "Ta"], "positions_A": [[-15.807, 1.278, 19.931], [-15.149, 1.512, 17.523], [-15.937, 3.532, 20.911], [-16.131, 4.824, 15.563], [-12.237, 1.099, 19.604], [-12.766, 2.182, 17.458], [-12.056, 3.442, 20.518], [-12.71, 4.922, 15.57], [-14.089, 4.569, 19.637], [-14.385, 5.562, 17.319], [-13.945, 6.612, 21.066], [-14.758, 8.105, 14.653], [-8.507, 1.192, 18.792], [-9.004, 1.366, 16.23], [-8.288, 3.432, 19.856], [-8.201, 4.924, 14.731], [-10.356, 4.5, 19.002], [-10.705, 3.644, 16.666], [-10.144, 6.585, 20.303], [-11.588, 8.114, 14.582], [-4.613, 1.318, 19.578], [-4.673, 2.034, 17.235], [-4.712, 3.472, 20.846], [-4.896, 4.891, 14.787], [-6.203, 4.645, 19.24], [-4.501, 4.536, 17.425], [-6.695, 6.765, 20.327], [-6.549, 8.182, 15.687], [-0.035, 0.082, 13.448], [-3.271, 0.031, 13.479], [-6.517, 0.09, 13.546], [-9.822, 0.049, 13.587], [-0.008, 3.171, 13.412], [-3.283, 3.194, 13.49], [-6.534, 3.212, 13.542], [-9.831, 3.248, 13.641], [-1.652, 4.872, 11.804], [-4.935, 4.877, 11.844], [-8.191, -1.611, 11.881], [-11.409, -1.636, 11.891], [-1.649, 1.622, 11.818], [-4.931, 1.629, 11.861], [-8.244, 1.636, 11.956], [-11.483, 1.636, 11.835], [-3.282, 3.248, 10.172], [-6.563, 3.248, 10.172], [-9.844, 3.248, 10.172], [0.0, 0.0, 10.172], [-3.282, 0.0, 10.172], [-6.563, 0.0, 10.172], [-9.844, 0.0, 10.172], [0.0, 3.248, 10.172], [-4.922, 1.624, 8.472], [-8.204, 1.624, 8.472], [-11.485, 1.624, 8.472], [-1.641, 4.872, 8.472], [-4.922, 4.872, 8.472], [-8.204, -1.624, 8.472], [-11.485, -1.624, 8.472], [-1.641, 1.624, 8.472], [-6.563, 0.0, 7.0], [-9.844, 0.0, 7.0], [0.0, 3.248, 7.0], [-3.282, 3.248, 7.0], [-6.563, 3.248, 7.0], [-9.844, 3.248, 7.0], [0.0, 0.0, 7.0], [-3.282, 0.0, 7.0]]}, "structure_after_dft": {"cell_A": [[-0.0, 6.496, 0.0], [-13.126, -3.248, 0.0], [0.0, 0.0, 28.066]], "symbols": ["Ga", "Ga", "Se", "Se", "Ga", "Ga", "Se", "Se", "Ga", "Ga", "Se", "Se", "Ga", "Ga", "Se", "Se", "Ga", "Ga", "Se", "Se", "Ga", "Ga", "Se", "Se", "Ga", "Ga", "Se", "Se", "Ta", "Ta", "Ta", "Ta", "Ta", "Ta", "Ta", "Ta", "Ta", "Ta", "Ta", "Ta", "Ta", "Ta", "Ta", "Ta", "Ta", "Ta", "Ta", "Ta", "Ta", "Ta", "Ta", "Ta", "Ta", "Ta", "Ta", "Ta", "Ta", "Ta", "Ta", "Ta", "Ta", "Ta", "Ta", "Ta", "Ta", "Ta", "Ta", "Ta"], "positions_A": [[-15.928, 1.309, 19.95], [-15.136, 1.363, 17.526], [-16.042, 3.556, 20.92], [-16.172, 4.756, 15.613], [-12.342, 1.16, 19.642], [-12.776, 2.258, 17.518], [-12.112, 3.512, 20.528], [-12.742, 4.926, 15.572], [-14.16, 4.569, 19.676], [-14.407, 5.432, 17.338], [-14.051, 6.652, 21.084], [-14.782, 8.073, 14.722], [-8.674, 1.271, 18.616], [-9.006, 1.708, 16.083], [-8.388, 3.454, 19.765], [-8.235, 4.958, 14.767], [-10.43, 4.591, 18.94], [-10.765, 3.734, 16.632], [-10.215, 6.674, 20.238], [-11.589, 8.056, 14.654], [-4.712, 1.358, 19.598], [-4.685, 2.079, 17.271], [-4.842, 3.511, 20.84], [-4.899, 4.88, 14.778], [-6.317, 4.64, 19.123], [-4.517, 4.623, 17.43], [-6.84, 6.795, 20.124], [-6.551, 8.163, 15.674], [-0.06, 0.055, 13.475], [-3.255, 0.025, 13.474], [-6.495, 0.092, 13.489], [-9.854, 0.024, 13.499], [-0.031, 3.162, 13.421], [-3.27, 3.127, 13.51], [-6.513, 3.192, 13.515], [-9.821, 3.2, 13.701], [-1.652, 4.859, 11.812], [-4.929, 4.867, 11.838], [-8.206, -1.618, 11.879], [-11.453, -1.651, 11.886], [-1.65, 1.612, 11.819], [-4.913, 1.621, 11.837], [-8.216, 1.637, 11.916], [-11.481, 1.625, 11.839], [-3.282, 3.248, 10.177], [-6.563, 3.248, 10.177], [-9.844, 3.248, 10.177], [0.0, 0.0, 10.177], [-3.282, 0.0, 10.177], [-6.563, 0.0, 10.177], [-9.844, 0.0, 10.177], [0.0, 3.248, 10.177], [-4.922, 1.624, 8.498], [-8.204, 1.624, 8.498], [-11.485, 1.624, 8.498], [-1.641, 4.872, 8.498], [-4.922, 4.872, 8.498], [-8.204, -1.624, 8.498], [-11.485, -1.624, 8.498], [-1.641, 1.624, 8.498], [-6.563, 0.0, 7.036], [-9.844, 0.0, 7.036], [0.0, 3.248, 7.036], [-3.282, 3.248, 7.036], [-6.563, 3.248, 7.036], [-9.844, 3.248, 7.036], [0.0, 0.0, 7.036], [-3.282, 0.0, 7.036]]}}, {"contact_thickness": "6 planes", "contact_strains": [-0.0044, -0.0146], "area_A2": 85.26, "weight": 0.5, "values": {"electron_barrier_eV": 1.855, "hole_barrier_eV": 1.133, "work_function_of_slab_underside_eV": 4.002, "vacuum_level_change_on_adding_sheet_eV": 1.105, "rigid_work_of_separation_J_per_m2": 5.356, "spacing_between_outer_planes_A": 1.611}, "largest_force_eV_per_A": 0.033, "structure_from_learned_potential": {"cell_A": [[-0.0, 6.496, 0.0], [-13.126, -3.248, 0.0], [0.0, 0.0, 29.726]], "symbols": ["Ga", "Ga", "Se", "Se", "Ga", "Ga", "Se", "Se", "Ga", "Ga", "Se", "Se", "Ga", "Ga", "Se", "Se", "Ga", "Ga", "Se", "Se", "Ga", "Ga", "Se", "Se", "Ga", "Ga", "Se", "Se", "Ta", "Ta", "Ta", "Ta", "Ta", "Ta", "Ta", "Ta", "Ta", "Ta", "Ta", "Ta", "Ta", "Ta", "Ta", "Ta", "Ta", "Ta", "Ta", "Ta", "Ta", "Ta", "Ta", "Ta", "Ta", "Ta", "Ta", "Ta", "Ta", "Ta", "Ta", "Ta", "Ta", "Ta", "Ta", "Ta", "Ta", "Ta", "Ta", "Ta", "Ta", "Ta", "Ta", "Ta", "Ta", "Ta", "Ta", "Ta"], "positions_A": [[-15.83, 1.366, 21.573], [-15.034, 1.505, 19.162], [-15.95, 3.594, 22.612], [-16.141, 4.81, 17.241], [-12.267, 1.2, 21.298], [-12.638, 2.242, 19.128], [-12.041, 3.543, 22.214], [-12.735, 4.93, 17.219], [-14.094, 4.612, 21.339], [-14.386, 5.527, 18.994], [-13.972, 6.692, 22.726], [-14.76, 8.098, 16.328], [-8.583, 1.286, 20.34], [-9.003, 1.44, 17.783], [-8.302, 3.513, 21.401], [-8.196, 4.924, 16.411], [-10.39, 4.601, 20.619], [-10.69, 3.784, 18.266], [-10.153, 6.684, 21.925], [-11.596, 8.104, 16.287], [-4.607, 1.402, 21.284], [-4.655, 2.043, 18.927], [-4.745, 3.57, 22.496], [-4.891, 4.88, 16.444], [-6.202, 4.725, 20.811], [-4.413, 4.528, 19.096], [-6.74, 6.849, 21.865], [-6.524, 8.16, 17.366], [-0.031, 0.074, 15.117], [-3.272, 0.03, 15.145], [-6.516, 0.084, 15.214], [-9.825, 0.056, 15.251], [-0.006, 3.176, 15.08], [-3.276, 3.18, 15.163], [-6.538, 3.2, 15.223], [-9.834, 3.235, 15.338], [-1.656, 4.868, 13.462], [-4.936, 4.869, 13.508], [-8.192, -1.617, 13.551], [-11.411, -1.637, 13.551], [-1.65, 1.618, 13.477], [-4.931, 1.626, 13.521], [-8.241, 1.634, 13.614], [-11.488, 1.632, 13.493], [-3.282, 3.248, 11.886], [-6.563, 3.248, 11.886], [-9.844, 3.248, 11.886], [0.0, 0.0, 11.886], [-3.282, 0.0, 11.886], [-6.563, 0.0, 11.886], [-9.844, 0.0, 11.886], [0.0, 3.248, 11.886], [-4.922, 1.624, 10.149], [-8.204, 1.624, 10.149], [-11.485, 1.624, 10.149], [-1.641, 4.872, 10.149], [-4.922, 4.872, 10.149], [-8.204, -1.624, 10.149], [-11.485, -1.624, 10.149], [-1.641, 1.624, 10.149], [-6.563, 0.0, 8.472], [-9.844, 0.0, 8.472], [0.0, 3.248, 8.472], [-3.282, 3.248, 8.472], [-6.563, 3.248, 8.472], [-9.844, 3.248, 8.472], [0.0, 0.0, 8.472], [-3.282, 0.0, 8.472], [-8.204, -1.624, 7.0], [-11.485, -1.624, 7.0], [-1.641, 1.624, 7.0], [-4.922, 1.624, 7.0], [-8.204, 1.624, 7.0], [-11.485, 1.624, 7.0], [-1.641, 4.872, 7.0], [-4.922, 4.872, 7.0]]}, "structure_after_dft": {"cell_A": [[-0.0, 6.496, 0.0], [-13.126, -3.248, 0.0], [0.0, 0.0, 29.726]], "symbols": ["Ga", "Ga", "Se", "Se", "Ga", "Ga", "Se", "Se", "Ga", "Ga", "Se", "Se", "Ga", "Ga", "Se", "Se", "Ga", "Ga", "Se", "Se", "Ga", "Ga", "Se", "Se", "Ga", "Ga", "Se", "Se", "Ta", "Ta", "Ta", "Ta", "Ta", "Ta", "Ta", "Ta", "Ta", "Ta", "Ta", "Ta", "Ta", "Ta", "Ta", "Ta", "Ta", "Ta", "Ta", "Ta", "Ta", "Ta", "Ta", "Ta", "Ta", "Ta", "Ta", "Ta", "Ta", "Ta", "Ta", "Ta", "Ta", "Ta", "Ta", "Ta", "Ta", "Ta", "Ta", "Ta", "Ta", "Ta", "Ta", "Ta", "Ta", "Ta", "Ta", "Ta"], "positions_A": [[-15.923, 1.356, 21.574], [-15.075, 1.317, 19.149], [-16.017, 3.592, 22.539], [-16.151, 4.753, 17.256], [-12.3, 1.225, 21.294], [-12.75, 2.299, 19.161], [-12.082, 3.565, 22.192], [-12.689, 4.913, 17.203], [-14.124, 4.592, 21.3], [-14.365, 5.392, 18.954], [-14.045, 6.7, 22.684], [-14.788, 8.065, 16.412], [-8.649, 1.317, 20.282], [-9.002, 1.699, 17.744], [-8.363, 3.497, 21.442], [-8.244, 4.95, 16.444], [-10.395, 4.643, 20.595], [-10.713, 3.73, 18.305], [-10.193, 6.721, 21.907], [-11.591, 8.059, 16.336], [-4.703, 1.39, 21.235], [-4.676, 2.039, 18.896], [-4.811, 3.547, 22.473], [-4.901, 4.887, 16.461], [-6.311, 4.688, 20.773], [-4.524, 4.568, 19.082], [-6.82, 6.834, 21.797], [-6.546, 8.162, 17.319], [-0.058, 0.038, 15.123], [-3.254, 0.011, 15.128], [-6.504, 0.08, 15.148], [-9.852, 0.032, 15.178], [-0.03, 3.174, 15.075], [-3.275, 3.147, 15.156], [-6.515, 3.209, 15.165], [-9.828, 3.201, 15.344], [-1.648, 4.856, 13.461], [-4.932, 4.87, 13.488], [-8.209, -1.615, 13.533], [-11.455, -1.649, 13.539], [-1.65, 1.609, 13.483], [-4.916, 1.621, 13.502], [-8.218, 1.638, 13.569], [-11.483, 1.627, 13.498], [-3.282, 3.248, 11.894], [-6.563, 3.248, 11.894], [-9.844, 3.248, 11.894], [0.0, 0.0, 11.894], [-3.282, 0.0, 11.894], [-6.563, 0.0, 11.894], [-9.844, 0.0, 11.894], [0.0, 3.248, 11.894], [-4.922, 1.624, 10.156], [-8.204, 1.624, 10.156], [-11.485, 1.624, 10.156], [-1.641, 4.872, 10.156], [-4.922, 4.872, 10.156], [-8.204, -1.624, 10.156], [-11.485, -1.624, 10.156], [-1.641, 1.624, 10.156], [-6.563, 0.0, 8.5], [-9.844, 0.0, 8.5], [0.0, 3.248, 8.5], [-3.282, 3.248, 8.5], [-6.563, 3.248, 8.5], [-9.844, 3.248, 8.5], [0.0, 0.0, 8.5], [-3.282, 0.0, 8.5], [-8.204, -1.624, 7.034], [-11.485, -1.624, 7.034], [-1.641, 1.624, 7.034], [-4.922, 1.624, 7.034], [-8.204, 1.624, 7.034], [-11.485, 1.624, 7.034], [-1.641, 4.872, 7.034], [-4.922, 4.872, 7.034]]}}], "notes_on_the_results": {"notes": ["in the first cell, the atoms of the sheet's lowest plane lie from 1.14 to 2.16 Å over the contact's top plane, and the barriers are means over places that differ by up to 0.16 eV", "in the second cell, the atoms of the sheet's lowest plane lie from 1.17 to 2.15 Å over the contact's top plane, and the barriers are means over places that differ by up to 0.18 eV", "a bond in the sheet has changed by over 10%, so the barriers only say where the free sheet's edges would lie"]}, "run_times": ["starting structure from the learned potential PET-MAD, 2 runs (68 to 76 atoms): 63 to 66 s each on 16 vCPUs (AMD EPYC).", "r²SCAN+rVV10 relaxation in our DFT code, 2 runs (68 to 76 atoms): 947 to 973 s each on 16 vCPUs (AMD EPYC).", "r²SCAN+rVV10 single point in our DFT code, 2 runs (68 to 76 atoms): 143 to 161 s each on 60 vCPUs (Intel Xeon).", "r²SCAN+rVV10 single points on the whole and its two parts in our DFT code, 2 runs (68 to 76 atoms): 253 to 855 s each on 16 vCPUs (AMD EPYC, Intel Xeon)."]}